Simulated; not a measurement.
{"formula": "Ca3Mn2Si3O12", "space_group": "I4_1/a", "property": "infrared spectrum", "method": {"name": "r²SCAN+U (U = 1.7 eV on Mn), from the harmonic vibrations at Γ and the Born charges, with those charges from Berry phases, and with the electronic permittivity in PBEsol+U (U = 3.9 eV on Mn)", "program": "dft", "known_error": "In our tests of r²SCAN on 200 measured infrared and Raman lines of 41 crystals, half of the frequencies were within 1.6% and nine in ten within 7%, soft ones worst, but no intensity was compared with a measurement; none of those tests was on a magnet."}, "notes": ["By symmetry, the optical modes are 25Ag + 27Bg + 28Eg, seen in Raman spectra alone; 32Au + 33Eu, seen in infrared spectra alone; and 31Bu, seen in neither.", "Only a few kinds of bond are examined in naming a mode's motion, so it may also stretch others.", "The lines are at their harmonic, transverse frequencies. Stability away from Γ wasn't calculated. Intensities are areas, averaged over directions and for a mole of the formula as it's written. A relative one has the largest as 100, and is null where symmetry forbids the line. Brackets give the direction of the field that is absorbed. Only the main shares of the kinetic energy are given.", "The remaining notes are on the crystal's structure and ground state.", "In our tests on oxides, the gap in r²SCAN with a U missed measured ones by 0.5 eV on average, and was about as often too wide as too narrow.", "r²SCAN+U can choose the wrong magnetic order, or give one to a crystal that really has none.", "With a U, an order of the d orbitals can distort a crystal far more than it really does."], "caution": "Some of these results are doubtful; see the notes after them.", "structure": {"origin_choice": 2, "cell": {"a": 12.058, "c": 12.099}, "sites": [["Ca", "8e", 0, 0.25, 0.3726], ["Ca", "16f", 0.1251, 0.0025, 0.7502], ["Mn", "8c", 0, 0, 0], ["Mn", "8d", 0, 0, 0.5], ["Si", "4a", 0, 0.25, 0.125], ["Si", "4b", 0, 0.25, 0.625], ["Si", "16f", 0.1251, 0.4959, 0.7588], ["O", "16f", 0.0377, 0.4478, 0.8534], ["O", "16f", 0.0411, 0.0469, 0.3337], ["O", "16f", 0.0447, 0.1528, 0.0407], ["O", "16f", 0.0501, 0.3434, 0.5386], ["O", "16f", 0.1472, 0.0424, 0.5418], ["O", "16f", 0.1658, 0.4638, 0.0583]], "relaxed_in": "r²SCAN+U (U = 1.7 eV on Mn)", "starting_structure": "a calculated one from the Materials Project"}, "values": {"infrared_active_lines": 65, "strongest_line_cm-1": 812, "its_intensity_km_per_mol": 2969, "total_intensity_km_per_mol": 16744, "highest_polar_longitudinal_frequency_cm-1": 977, "lines": [{"frequency_cm-1": 78, "symmetry": "Eg", "relative_intensity": null, "raman_active": true, "kinetic_energy": "O 66%, Si 19%", "motion": "shifts SiO₄ groups"}, {"frequency_cm-1": 131, "symmetry": "Eu (⊥ c)", "relative_intensity": 1, "raman_active": false, "kinetic_energy": "Ca 52%, Mn 28%"}, {"frequency_cm-1": 134, "symmetry": "Au (∥ c)", "relative_intensity": 0, "raman_active": false, "kinetic_energy": "Ca 59%, Mn 24%, O 16%"}, {"frequency_cm-1": 135, "symmetry": "Eu (⊥ c)", "relative_intensity": 0, "raman_active": false, "kinetic_energy": "Ca 53%, O 21%, Mn 21%"}, {"frequency_cm-1": 137, "symmetry": "Bu", "relative_intensity": null, "raman_active": false, "kinetic_energy": "Ca 52%, Mn 26%, O 18%"}, {"frequency_cm-1": 147, "symmetry": "Eg", "relative_intensity": null, "raman_active": true, "kinetic_energy": "Ca 42%, O 41%, Si 16%"}, {"frequency_cm-1": 151, "symmetry": "Eu (⊥ c)", "relative_intensity": 0, "raman_active": false, "kinetic_energy": "Mn 43%, O 33%"}, {"frequency_cm-1": 152, "symmetry": "Au (∥ c)", "relative_intensity": 0, "raman_active": false, "kinetic_energy": "O 39%, Mn 36%, Si 18%"}, {"frequency_cm-1": 154, "symmetry": "Bg", "relative_intensity": null, "raman_active": true, "kinetic_energy": "Ca 47%, O 36%, Si 17%"}, {"frequency_cm-1": 158, "symmetry": "Bu", "relative_intensity": null, "raman_active": false, "kinetic_energy": "O 46%, Mn 43%"}, {"frequency_cm-1": 164, "symmetry": "Ag", "relative_intensity": null, "raman_active": true, "kinetic_energy": "Ca 77%, O 17%"}, {"frequency_cm-1": 165, "symmetry": "Bg", "relative_intensity": null, "raman_active": true, "kinetic_energy": "Ca 65%, O 23%"}, {"frequency_cm-1": 165, "symmetry": "Eu (⊥ c)", "relative_intensity": 0, "raman_active": false, "kinetic_energy": "Ca 38%, Mn 35%, O 20%"}, {"frequency_cm-1": 166, "symmetry": "Eg", "relative_intensity": null, "raman_active": true, "kinetic_energy": "Ca 84%"}, {"frequency_cm-1": 168, "symmetry": "Bu", "relative_intensity": null, "raman_active": false, "kinetic_energy": "Mn 43%, Ca 32%, O 22%"}, {"frequency_cm-1": 169, "symmetry": "Ag", "relative_intensity": null, "raman_active": true, "kinetic_energy": "Ca 47%, O 35%, Si 18%"}, {"frequency_cm-1": 176, "symmetry": "Bg", "relative_intensity": null, "raman_active": true, "kinetic_energy": "Ca 62%, O 27%"}, {"frequency_cm-1": 177, "symmetry": "Ag", "relative_intensity": null, "raman_active": true, "kinetic_energy": "Ca 81%, O 17%"}, {"frequency_cm-1": 182, "symmetry": "Eu (⊥ c)", "relative_intensity": 4, "raman_active": false, "kinetic_energy": "Ca 56%, O 22%"}, {"frequency_cm-1": 184, "symmetry": "Au (∥ c)", "relative_intensity": 1, "raman_active": false, "kinetic_energy": "Ca 40%, O 24%, Mn 23%"}, {"frequency_cm-1": 185, "symmetry": "Eg", "relative_intensity": null, "raman_active": true, "kinetic_energy": "Ca 84%"}, {"frequency_cm-1": 188, "symmetry": "Bu", "relative_intensity": null, "raman_active": false, "kinetic_energy": "Mn 48%, O 29%, Si 16%"}, {"frequency_cm-1": 189, "symmetry": "Au (∥ c)", "relative_intensity": 2, "raman_active": false, "kinetic_energy": "Ca 34%, O 27%, Mn 26%"}, {"frequency_cm-1": 204, "symmetry": "Eu (⊥ c)", "relative_intensity": 6, "raman_active": false, "kinetic_energy": "Ca 40%, O 28%, Mn 17%"}, {"frequency_cm-1": 205, "symmetry": "Bu", "relative_intensity": null, "raman_active": false, "kinetic_energy": "Mn 41%, Ca 22%, O 21%"}, {"frequency_cm-1": 207, "symmetry": "Ag", "relative_intensity": null, "raman_active": true, "kinetic_energy": "O 62%, Ca 21%, Si 17%"}, {"frequency_cm-1": 207, "symmetry": "Au (∥ c)", "relative_intensity": 1, "raman_active": false, "kinetic_energy": "O 31%, Ca 26%, Mn 25%"}, {"frequency_cm-1": 209, "symmetry": "Eu (⊥ c)", "relative_intensity": 0, "raman_active": false, "kinetic_energy": "Mn 34%, Ca 26%, O 24%"}, {"frequency_cm-1": 210, "symmetry": "Eg", "relative_intensity": null, "raman_active": true, "kinetic_energy": "Ca 48%, O 38%"}, {"frequency_cm-1": 214, "symmetry": "Bg", "relative_intensity": null, "raman_active": true, "kinetic_energy": "O 78%"}, {"frequency_cm-1": 223, "symmetry": "Bu", "relative_intensity": null, "raman_active": false, "kinetic_energy": "Mn 53%, O 27%"}, {"frequency_cm-1": 231, "symmetry": "Au (∥ c)", "relative_intensity": 0, "raman_active": false, "kinetic_energy": "Mn 63%, Ca 25%"}, {"frequency_cm-1": 232, "symmetry": "Bg", "relative_intensity": null, "raman_active": true, "kinetic_energy": "O 66%, Si 25%", "motion": "shifts SiO₄ groups"}, {"frequency_cm-1": 234, "symmetry": "Au (∥ c)", "relative_intensity": 2, "raman_active": false, "kinetic_energy": "Mn 64%, O 18%"}, {"frequency_cm-1": 236, "symmetry": "Eg", "relative_intensity": null, "raman_active": true, "kinetic_energy": "Ca 53%, O 41%"}, {"frequency_cm-1": 237, "symmetry": "Bg", "relative_intensity": null, "raman_active": true, "kinetic_energy": "O 47%, Ca 38%"}, {"frequency_cm-1": 237, "symmetry": "Bu", "relative_intensity": null, "raman_active": false, "kinetic_energy": "Mn 31%, O 29%, Ca 26%"}, {"frequency_cm-1": 238, "symmetry": "Eu (⊥ c)", "relative_intensity": 1, "raman_active": false, "kinetic_energy": "Mn 50%, O 20%, Ca 17%"}, {"frequency_cm-1": 239, "symmetry": "Ag", "relative_intensity": null, "raman_active": true, "kinetic_energy": "O 85%", "motion": "turns SiO₄ groups"}, {"frequency_cm-1": 244, "symmetry": "Eu (⊥ c)", "relative_intensity": 3, "raman_active": false, "kinetic_energy": "Mn 43%, Ca 30%, O 20%"}, {"frequency_cm-1": 245, "symmetry": "Ag", "relative_intensity": null, "raman_active": true, "kinetic_energy": "O 65%, Si 19%, Ca 16%"}, {"frequency_cm-1": 247, "symmetry": "Au (∥ c)", "relative_intensity": 1, "raman_active": false, "kinetic_energy": "Mn 51%, O 25%, Ca 19%"}, {"frequency_cm-1": 253, "symmetry": "Bu", "relative_intensity": null, "raman_active": false, "kinetic_energy": "O 37%, Mn 36%, Ca 20%"}, {"frequency_cm-1": 254, "symmetry": "Eg", "relative_intensity": null, "raman_active": true, "kinetic_energy": "O 61%, Ca 21%, Si 18%"}, {"frequency_cm-1": 257, "symmetry": "Eu (⊥ c)", "relative_intensity": 0, "raman_active": false, "kinetic_energy": "Ca 35%, O 31%, Mn 21%"}, {"frequency_cm-1": 260, "symmetry": "Bg", "relative_intensity": null, "raman_active": true, "kinetic_energy": "O 50%, Ca 41%"}, {"frequency_cm-1": 264, "symmetry": "Eg", "relative_intensity": null, "raman_active": true, "kinetic_energy": "O 60%, Ca 27%"}, {"frequency_cm-1": 270, "symmetry": "Eg", "relative_intensity": null, "raman_active": true, "kinetic_energy": "O 59%, Si 26%", "motion": "shifts SiO₄ groups"}, {"frequency_cm-1": 271, "symmetry": "Bu", "relative_intensity": null, "raman_active": false, "kinetic_energy": "Ca 66%, O 28%"}, {"frequency_cm-1": 274, "symmetry": "Ag", "relative_intensity": null, "raman_active": true, "kinetic_energy": "O 67%, Ca 17%, Si 16%"}, {"frequency_cm-1": 277, "symmetry": "Eu (⊥ c)", "relative_intensity": 2, "raman_active": false, "kinetic_energy": "O 64%"}, {"frequency_cm-1": 281, "symmetry": "Bu", "relative_intensity": null, "raman_active": false, "kinetic_energy": "Ca 59%, O 30%"}, {"frequency_cm-1": 283, "symmetry": "Au (∥ c)", "relative_intensity": 3, "raman_active": false, "kinetic_energy": "Ca 45%, O 39%"}, {"frequency_cm-1": 289, "symmetry": "Eu (⊥ c)", "relative_intensity": 1, "raman_active": false, "kinetic_energy": "O 49%, Mn 29%, Ca 17%"}, {"frequency_cm-1": 290, "symmetry": "Eg", "relative_intensity": null, "raman_active": true, "kinetic_energy": "O 60%, Ca 26%"}, {"frequency_cm-1": 295, "symmetry": "Bu", "relative_intensity": null, "raman_active": false, "kinetic_energy": "O 46%, Mn 27%, Ca 21%"}, {"frequency_cm-1": 296, "symmetry": "Au (∥ c)", "relative_intensity": 3, "raman_active": false, "kinetic_energy": "Mn 40%, O 38%"}, {"frequency_cm-1": 297, "symmetry": "Ag", "relative_intensity": null, "raman_active": true, "kinetic_energy": "O 55%, Ca 43%"}, {"frequency_cm-1": 301, "symmetry": "Eg", "relative_intensity": null, "raman_active": true, "kinetic_energy": "O 49%, Ca 44%"}, {"frequency_cm-1": 305, "symmetry": "Eu (⊥ c)", "relative_intensity": 7, "raman_active": false, "kinetic_energy": "O 65%, Mn 20%"}, {"frequency_cm-1": 306, "symmetry": "Bu", "relative_intensity": null, "raman_active": false, "kinetic_energy": "O 59%, Mn 18%"}, {"frequency_cm-1": 308, "symmetry": "Bg", "relative_intensity": null, "raman_active": true, "kinetic_energy": "O 75%, Si 22%"}, {"frequency_cm-1": 312, "symmetry": "Au (∥ c)", "relative_intensity": 12, "raman_active": false, "kinetic_energy": "Mn 41%, O 39%"}, {"frequency_cm-1": 313, "symmetry": "Eg", "relative_intensity": null, "raman_active": true, "kinetic_energy": "O 65%, Si 28%", "motion": "shifts SiO₄ groups"}, {"frequency_cm-1": 314, "symmetry": "Au (∥ c)", "relative_intensity": 2, "raman_active": false, "kinetic_energy": "O 64%, Mn 24%"}, {"frequency_cm-1": 314, "symmetry": "Bg", "relative_intensity": null, "raman_active": true, "kinetic_energy": "O 83%"}, {"frequency_cm-1": 317, "symmetry": "Eu (⊥ c)", "relative_intensity": 27, "raman_active": false, "kinetic_energy": "O 46%, Mn 35%"}, {"frequency_cm-1": 324, "symmetry": "Ag", "relative_intensity": null, "raman_active": true, "kinetic_energy": "O 82%", "motion": "turns SiO₄ groups"}, {"frequency_cm-1": 326, "symmetry": "Bu", "relative_intensity": null, "raman_active": false, "kinetic_energy": "O 59%, Mn 26%"}, {"frequency_cm-1": 327, "symmetry": "Au (∥ c)", "relative_intensity": 2, "raman_active": false, "kinetic_energy": "O 57%, Si 36%", "motion": "shifts SiO₄ groups"}, {"frequency_cm-1": 329, "symmetry": "Eg", "relative_intensity": null, "raman_active": true, "kinetic_energy": "O 87%", "motion": "turns SiO₄ groups"}, {"frequency_cm-1": 330, "symmetry": "Au (∥ c)", "relative_intensity": 2, "raman_active": false, "kinetic_energy": "O 67%, Mn 21%"}, {"frequency_cm-1": 331, "symmetry": "Bg", "relative_intensity": null, "raman_active": true, "kinetic_energy": "O 66%, Ca 30%"}, {"frequency_cm-1": 334, "symmetry": "Eu (⊥ c)", "relative_intensity": 0, "raman_active": false, "kinetic_energy": "O 72%", "motion": "turns SiO₄ groups"}, {"frequency_cm-1": 337, "symmetry": "Bu", "relative_intensity": null, "raman_active": false, "kinetic_energy": "O 51%, Mn 37%"}, {"frequency_cm-1": 340, "symmetry": "Bg", "relative_intensity": null, "raman_active": true, "kinetic_energy": "O 67%, Ca 24%"}, {"frequency_cm-1": 340, "symmetry": "Ag", "relative_intensity": null, "raman_active": true, "kinetic_energy": "O 85%", "motion": "turns SiO₄ groups"}, {"frequency_cm-1": 343, "symmetry": "Eu (⊥ c)", "relative_intensity": 5, "raman_active": false, "kinetic_energy": "O 70%", "motion": "turns SiO₄ groups"}, {"frequency_cm-1": 344, "symmetry": "Au (∥ c)", "relative_intensity": 2, "raman_active": false, "kinetic_energy": "O 73%, Mn 19%"}, {"frequency_cm-1": 346, "symmetry": "Eg", "relative_intensity": null, "raman_active": true, "kinetic_energy": "O 89%", "motion": "turns SiO₄ groups"}, {"frequency_cm-1": 352, "symmetry": "Eu (⊥ c)", "relative_intensity": 4, "raman_active": false, "kinetic_energy": "O 59%, Mn 24%"}, {"frequency_cm-1": 355, "symmetry": "Bu", "relative_intensity": null, "raman_active": false, "kinetic_energy": "O 78%"}, {"frequency_cm-1": 356, "symmetry": "Ag", "relative_intensity": null, "raman_active": true, "kinetic_energy": "O 54%, Ca 40%"}, {"frequency_cm-1": 361, "symmetry": "Bg", "relative_intensity": null, "raman_active": true, "kinetic_energy": "O 62%, Ca 33%"}, {"frequency_cm-1": 362, "symmetry": "Bu", "relative_intensity": null, "raman_active": false, "kinetic_energy": "O 66%, Mn 22%"}, {"frequency_cm-1": 367, "symmetry": "Eg", "relative_intensity": null, "raman_active": true, "kinetic_energy": "O 89%", "motion": "turns SiO₄ groups"}, {"frequency_cm-1": 369, "symmetry": "Au (∥ c)", "relative_intensity": 26, "raman_active": false, "kinetic_energy": "O 48%, Ca 35%"}, {"frequency_cm-1": 372, "symmetry": "Ag", "relative_intensity": null, "raman_active": true, "kinetic_energy": "O 97%", "motion": "turns SiO₄ groups"}, {"frequency_cm-1": 372, "symmetry": "Eu (⊥ c)", "relative_intensity": 37, "raman_active": false, "kinetic_energy": "O 59%, Mn 19%, Ca 15%"}, {"frequency_cm-1": 376, "symmetry": "Au (∥ c)", "relative_intensity": 0, "raman_active": false, "kinetic_energy": "O 85%", "motion": "bends SiO₄ groups"}, {"frequency_cm-1": 382, "symmetry": "Bg", "relative_intensity": null, "raman_active": true, "kinetic_energy": "O 74%, Ca 22%"}, {"frequency_cm-1": 385, "symmetry": "Ag", "relative_intensity": null, "raman_active": true, "kinetic_energy": "O 82%"}, {"frequency_cm-1": 389, "symmetry": "Eu (⊥ c)", "relative_intensity": 15, "raman_active": false, "kinetic_energy": "O 61%, Ca 17%, Mn 16%"}, {"frequency_cm-1": 389, "symmetry": "Bu", "relative_intensity": null, "raman_active": false, "kinetic_energy": "O 67%, Mn 25%"}, {"frequency_cm-1": 400, "symmetry": "Bu", "relative_intensity": null, "raman_active": false, "kinetic_energy": "O 65%, Mn 22%"}, {"frequency_cm-1": 409, "symmetry": "Au (∥ c)", "relative_intensity": 0, "raman_active": false, "kinetic_energy": "O 80%", "motion": "bends SiO₄ groups"}, {"frequency_cm-1": 412, "symmetry": "Eu (⊥ c)", "relative_intensity": 0, "raman_active": false, "kinetic_energy": "O 60%, Mn 33%"}, {"frequency_cm-1": 412, "symmetry": "Bg", "relative_intensity": null, "raman_active": true, "kinetic_energy": "O 89%", "motion": "bends SiO₄ groups"}, {"frequency_cm-1": 422, "symmetry": "Bu", "relative_intensity": null, "raman_active": false, "kinetic_energy": "O 85%", "motion": "bends SiO₄ groups"}, {"frequency_cm-1": 432, "symmetry": "Au (∥ c)", "relative_intensity": 4, "raman_active": false, "kinetic_energy": "O 79%, Mn 16%"}, {"frequency_cm-1": 434, "symmetry": "Ag", "relative_intensity": null, "raman_active": true, "kinetic_energy": "O 91%", "motion": "bends SiO₄ groups"}, {"frequency_cm-1": 434, "symmetry": "Eu (⊥ c)", "relative_intensity": 22, "raman_active": false, "kinetic_energy": "O 86%", "motion": "bends SiO₄ groups"}, {"frequency_cm-1": 435, "symmetry": "Eg", "relative_intensity": null, "raman_active": true, "kinetic_energy": "O 86%", "motion": "bends SiO₄ groups"}, {"frequency_cm-1": 438, "symmetry": "Bu", "relative_intensity": null, "raman_active": false, "kinetic_energy": "O 72%, Mn 25%"}, {"frequency_cm-1": 439, "symmetry": "Bg", "relative_intensity": null, "raman_active": true, "kinetic_energy": "O 93%", "motion": "bends SiO₄ groups"}, {"frequency_cm-1": 442, "symmetry": "Au (∥ c)", "relative_intensity": 4, "raman_active": false, "kinetic_energy": "O 81%", "motion": "bends SiO₄ groups"}, {"frequency_cm-1": 444, "symmetry": "Eg", "relative_intensity": null, "raman_active": true, "kinetic_energy": "O 90%", "motion": "bends SiO₄ groups"}, {"frequency_cm-1": 464, "symmetry": "Ag", "relative_intensity": null, "raman_active": true, "kinetic_energy": "O 78%, Si 21%", "motion": "bends SiO₄ groups"}, {"frequency_cm-1": 465, "symmetry": "Eu (⊥ c)", "relative_intensity": 0, "raman_active": false, "kinetic_energy": "O 89%", "motion": "bends SiO₄ groups"}, {"frequency_cm-1": 465, "symmetry": "Bg", "relative_intensity": null, "raman_active": true, "kinetic_energy": "O 88%", "motion": "bends SiO₄ groups"}, {"frequency_cm-1": 476, "symmetry": "Au (∥ c)", "relative_intensity": 1, "raman_active": false, "kinetic_energy": "O 78%", "motion": "bends SiO₄ groups"}, {"frequency_cm-1": 477, "symmetry": "Bu", "relative_intensity": null, "raman_active": false, "kinetic_energy": "O 91%", "motion": "bends SiO₄ groups"}, {"frequency_cm-1": 477, "symmetry": "Eg", "relative_intensity": null, "raman_active": true, "kinetic_energy": "O 75%, Si 25%", "motion": "bends SiO₄ groups"}, {"frequency_cm-1": 485, "symmetry": "Eg", "relative_intensity": null, "raman_active": true, "kinetic_energy": "O 78%, Si 21%", "motion": "bends SiO₄ groups"}, {"frequency_cm-1": 487, "symmetry": "Ag", "relative_intensity": null, "raman_active": true, "kinetic_energy": "O 96%", "motion": "bends SiO₄ groups"}, {"frequency_cm-1": 489, "symmetry": "Bu", "relative_intensity": null, "raman_active": false, "kinetic_energy": "O 89%", "motion": "bends SiO₄ groups"}, {"frequency_cm-1": 493, "symmetry": "Bg", "relative_intensity": null, "raman_active": true, "kinetic_energy": "O 86%", "motion": "bends SiO₄ groups"}, {"frequency_cm-1": 494, "symmetry": "Eu (⊥ c)", "relative_intensity": 0, "raman_active": false, "kinetic_energy": "O 79%, Si 16%", "motion": "bends SiO₄ groups"}, {"frequency_cm-1": 496, "symmetry": "Ag", "relative_intensity": null, "raman_active": true, "kinetic_energy": "O 97%", "motion": "bends SiO₄ groups"}, {"frequency_cm-1": 496, "symmetry": "Au (∥ c)", "relative_intensity": 0, "raman_active": false, "kinetic_energy": "O 85%", "motion": "bends SiO₄ groups"}, {"frequency_cm-1": 508, "symmetry": "Eu (⊥ c)", "relative_intensity": 15, "raman_active": false, "kinetic_energy": "O 68%, Si 18%", "motion": "bends SiO₄ groups"}, {"frequency_cm-1": 522, "symmetry": "Eg", "relative_intensity": null, "raman_active": true, "kinetic_energy": "O 88%", "motion": "bends SiO₄ groups"}, {"frequency_cm-1": 523, "symmetry": "Bg", "relative_intensity": null, "raman_active": true, "kinetic_energy": "O 80%, Si 19%", "motion": "bends SiO₄ groups"}, {"frequency_cm-1": 529, "symmetry": "Au (∥ c)", "relative_intensity": 8, "raman_active": false, "kinetic_energy": "O 70%, Si 17%", "motion": "bends SiO₄ groups"}, {"frequency_cm-1": 542, "symmetry": "Bu", "relative_intensity": null, "raman_active": false, "kinetic_energy": "O 84%", "motion": "bends SiO₄ groups"}, {"frequency_cm-1": 543, "symmetry": "Eg", "relative_intensity": null, "raman_active": true, "kinetic_energy": "O 90%", "motion": "bends SiO₄ groups"}, {"frequency_cm-1": 546, "symmetry": "Ag", "relative_intensity": null, "raman_active": true, "kinetic_energy": "O 87%", "motion": "bends SiO₄ groups"}, {"frequency_cm-1": 546, "symmetry": "Eu (⊥ c)", "relative_intensity": 1, "raman_active": false, "kinetic_energy": "O 76%", "motion": "bends SiO₄ groups"}, {"frequency_cm-1": 547, "symmetry": "Bg", "relative_intensity": null, "raman_active": true, "kinetic_energy": "O 74%, Si 25%", "motion": "bends SiO₄ groups"}, {"frequency_cm-1": 560, "symmetry": "Bu", "relative_intensity": null, "raman_active": false, "kinetic_energy": "O 73%", "motion": "bends SiO₄ groups"}, {"frequency_cm-1": 568, "symmetry": "Ag", "relative_intensity": null, "raman_active": true, "kinetic_energy": "O 72%, Si 26%", "motion": "bends SiO₄ groups"}, {"frequency_cm-1": 569, "symmetry": "Bg", "relative_intensity": null, "raman_active": true, "kinetic_energy": "O 76%, Si 23%", "motion": "bends SiO₄ groups"}, {"frequency_cm-1": 570, "symmetry": "Eu (⊥ c)", "relative_intensity": 0, "raman_active": false, "kinetic_energy": "O 78%", "motion": "bends SiO₄ groups"}, {"frequency_cm-1": 582, "symmetry": "Au (∥ c)", "relative_intensity": 0, "raman_active": false, "kinetic_energy": "O 71%, Si 21%", "motion": "bends SiO₄ groups"}, {"frequency_cm-1": 592, "symmetry": "Bg", "relative_intensity": null, "raman_active": true, "kinetic_energy": "O 82%, Si 18%", "motion": "bends SiO₄ groups"}, {"frequency_cm-1": 592, "symmetry": "Au (∥ c)", "relative_intensity": 0, "raman_active": false, "kinetic_energy": "O 66%, Si 24%", "motion": "bends SiO₄ groups"}, {"frequency_cm-1": 595, "symmetry": "Eg", "relative_intensity": null, "raman_active": true, "kinetic_energy": "O 77%, Si 22%", "motion": "bends SiO₄ groups"}, {"frequency_cm-1": 603, "symmetry": "Eu (⊥ c)", "relative_intensity": 1, "raman_active": false, "kinetic_energy": "O 62%, Si 24%", "motion": "bends SiO₄ groups"}, {"frequency_cm-1": 610, "symmetry": "Bu", "relative_intensity": null, "raman_active": false, "kinetic_energy": "O 66%, Si 22%", "motion": "bends SiO₄ groups"}, {"frequency_cm-1": 629, "symmetry": "Au (∥ c)", "relative_intensity": 0, "raman_active": false, "kinetic_energy": "O 72%, Si 16%", "motion": "bends SiO₄ groups"}, {"frequency_cm-1": 761, "symmetry": "Eg", "relative_intensity": null, "raman_active": true, "kinetic_energy": "O 54%, Si 46%", "motion": "stretches Si–O antisymmetrically"}, {"frequency_cm-1": 786, "symmetry": "Au (∥ c)", "relative_intensity": 34, "raman_active": false, "kinetic_energy": "O 62%, Si 37%", "motion": "stretches Si–O antisymmetrically"}, {"frequency_cm-1": 786, "symmetry": "Eg", "relative_intensity": null, "raman_active": true, "kinetic_energy": "O 57%, Si 43%", "motion": "stretches Si–O antisymmetrically"}, {"frequency_cm-1": 788, "symmetry": "Bu", "relative_intensity": null, "raman_active": false, "kinetic_energy": "O 67%, Si 32%", "motion": "stretches Si–O antisymmetrically"}, {"frequency_cm-1": 789, "symmetry": "Eu (⊥ c)", "relative_intensity": 56, "raman_active": false, "kinetic_energy": "O 63%, Si 36%", "motion": "stretches Si–O antisymmetrically"}, {"frequency_cm-1": 792, "symmetry": "Bg", "relative_intensity": null, "raman_active": true, "kinetic_energy": "O 57%, Si 43%", "motion": "stretches Si–O antisymmetrically"}, {"frequency_cm-1": 803, "symmetry": "Ag", "relative_intensity": null, "raman_active": true, "kinetic_energy": "O 97%", "motion": "stretches Si–O symmetrically"}, {"frequency_cm-1": 806, "symmetry": "Ag", "relative_intensity": null, "raman_active": true, "kinetic_energy": "O 83%, Si 16%", "motion": "stretches Si–O"}, {"frequency_cm-1": 806, "symmetry": "Bg", "relative_intensity": null, "raman_active": true, "kinetic_energy": "O 56%, Si 44%", "motion": "stretches Si–O antisymmetrically"}, {"frequency_cm-1": 812, "symmetry": "Eu (⊥ c)", "relative_intensity": 100, "raman_active": false, "kinetic_energy": "O 65%, Si 34%", "motion": "stretches Si–O antisymmetrically"}, {"frequency_cm-1": 814, "symmetry": "Eu (⊥ c)", "relative_intensity": 13, "raman_active": false, "kinetic_energy": "O 60%, Si 39%", "motion": "stretches Si–O antisymmetrically"}, {"frequency_cm-1": 821, "symmetry": "Bu", "relative_intensity": null, "raman_active": false, "kinetic_energy": "O 78%, Si 21%", "motion": "stretches Si–O"}, {"frequency_cm-1": 823, "symmetry": "Au (∥ c)", "relative_intensity": 39, "raman_active": false, "kinetic_energy": "O 68%, Si 30%", "motion": "stretches Si–O antisymmetrically"}, {"frequency_cm-1": 830, "symmetry": "Bu", "relative_intensity": null, "raman_active": false, "kinetic_energy": "O 89%", "motion": "stretches Si–O"}, {"frequency_cm-1": 831, "symmetry": "Bg", "relative_intensity": null, "raman_active": true, "kinetic_energy": "O 88%", "motion": "stretches Si–O"}, {"frequency_cm-1": 840, "symmetry": "Ag", "relative_intensity": null, "raman_active": true, "kinetic_energy": "O 78%, Si 21%", "motion": "stretches Si–O"}, {"frequency_cm-1": 840, "symmetry": "Eu (⊥ c)", "relative_intensity": 7, "raman_active": false, "kinetic_energy": "O 64%, Si 35%", "motion": "stretches Si–O antisymmetrically"}, {"frequency_cm-1": 841, "symmetry": "Eg", "relative_intensity": null, "raman_active": true, "kinetic_energy": "O 90%", "motion": "stretches Si–O"}, {"frequency_cm-1": 857, "symmetry": "Bu", "relative_intensity": null, "raman_active": false, "kinetic_energy": "O 96%", "motion": "stretches Si–O symmetrically"}, {"frequency_cm-1": 860, "symmetry": "Ag", "relative_intensity": null, "raman_active": true, "kinetic_energy": "O 95%", "motion": "stretches Si–O"}, {"frequency_cm-1": 861, "symmetry": "Au (∥ c)", "relative_intensity": 7, "raman_active": false, "kinetic_energy": "O 84%", "motion": "stretches Si–O"}, {"frequency_cm-1": 866, "symmetry": "Bu", "relative_intensity": null, "raman_active": false, "kinetic_energy": "O 79%, Si 20%", "motion": "stretches Si–O"}, {"frequency_cm-1": 867, "symmetry": "Eu (⊥ c)", "relative_intensity": 5, "raman_active": false, "kinetic_energy": "O 79%, Si 19%", "motion": "stretches Si–O"}, {"frequency_cm-1": 869, "symmetry": "Eg", "relative_intensity": null, "raman_active": true, "kinetic_energy": "O 63%, Si 37%", "motion": "stretches Si–O antisymmetrically"}, {"frequency_cm-1": 872, "symmetry": "Au (∥ c)", "relative_intensity": 19, "raman_active": false, "kinetic_energy": "O 57%, Si 42%", "motion": "stretches Si–O antisymmetrically"}, {"frequency_cm-1": 873, "symmetry": "Bg", "relative_intensity": null, "raman_active": true, "kinetic_energy": "O 59%, Si 40%", "motion": "stretches Si–O antisymmetrically"}, {"frequency_cm-1": 875, "symmetry": "Ag", "relative_intensity": null, "raman_active": true, "kinetic_energy": "O 68%, Si 32%", "motion": "stretches Si–O antisymmetrically"}, {"frequency_cm-1": 876, "symmetry": "Au (∥ c)", "relative_intensity": 2, "raman_active": false, "kinetic_energy": "O 56%, Si 44%", "motion": "stretches Si–O antisymmetrically"}, {"frequency_cm-1": 906, "symmetry": "Eg", "relative_intensity": null, "raman_active": true, "kinetic_energy": "O 63%, Si 36%", "motion": "stretches Si–O antisymmetrically"}, {"frequency_cm-1": 923, "symmetry": "Bu", "relative_intensity": null, "raman_active": false, "kinetic_energy": "O 54%, Si 46%", "motion": "stretches Si–O antisymmetrically"}, {"frequency_cm-1": 926, "symmetry": "Eu (⊥ c)", "relative_intensity": 41, "raman_active": false, "kinetic_energy": "O 54%, Si 46%", "motion": "stretches Si–O antisymmetrically"}, {"frequency_cm-1": 936, "symmetry": "Ag", "relative_intensity": null, "raman_active": true, "kinetic_energy": "O 55%, Si 45%", "motion": "stretches Si–O antisymmetrically"}, {"frequency_cm-1": 956, "symmetry": "Au (∥ c)", "relative_intensity": 5, "raman_active": false, "kinetic_energy": "O 53%, Si 46%", "motion": "stretches Si–O antisymmetrically"}, {"frequency_cm-1": 966, "symmetry": "Bg", "relative_intensity": null, "raman_active": true, "kinetic_energy": "O 58%, Si 41%", "motion": "stretches Si–O antisymmetrically"}, {"frequency_cm-1": 988, "symmetry": "Bg", "relative_intensity": null, "raman_active": true, "kinetic_energy": "O 59%, Si 40%", "motion": "stretches Si–O antisymmetrically"}, {"frequency_cm-1": 995, "symmetry": "Eg", "relative_intensity": null, "raman_active": true, "kinetic_energy": "O 57%, Si 42%", "motion": "stretches Si–O antisymmetrically"}]}, "ground_state": {"method": "r²SCAN+U", "program": "dft", "energy_above_hull_meV_per_atom": 5, "magnetic_order": "antiferromagnetic"}, "notes_on_the_results": {"notes": ["HSE06 gave no electronic permittivity. One of its runs stopped before its end. So PBEsol stood in for HSE06, with a U of 3.9 eV on Mn. In our tests PBEsol+U's value was 8 to 34% above HSE06's in seven magnets, and 81% in one with a narrow gap, so it doesn't compare well with another crystal's in HSE06.", "The Born charges, as means over directions and each element's atoms, are 2.39 for Ca, 3.30 for Mn, 3.58 for Si and −2.04 for O. A line's dipole needn't follow from the mean Born charges, since their principal values run from 2.62 to 3.90 for Mn and from −3.28 to −1.38 for O.", "The remaining notes are on the crystal's structure and ground state.", "The crystal's relaxation began in space group Ia-3d with 80 atoms in the primitive cell, and didn't keep that symmetry."]}, "run_times": {"this_property": ["r²SCAN+U finite-difference Γ-point phonons with their ground state (80 atoms, 3×3×3 k-mesh, spin-polarised): 1.8 h on 16 vCPUs (AMD EPYC).", "r²SCAN+U single point with Berry-phase polarisation, 62 runs (80 atoms, 4×4×4 k-mesh, spin-polarised): 2.0 to 5.3 min each on 16 vCPUs, summing to 4.5 h.", "HSE06 single point, unfinished (80 atoms, 16 k-points, spin-polarised): 20 h on 16 vCPUs (AMD EPYC).", "PBEsol+U single point, 3 runs (80 atoms, spin-polarised): from 25 s (16 k-points) to 43 s (45 k-points) on 16 vCPUs (AMD EPYC), summing to 96 s.", "PBEsol+U search for the lowest filling of the orbitals (80 atoms, 4 k-points, spin-polarised, light settings): 58 s on 4 vCPUs (AMD EPYC).", "PBEsol+U single point with band energies, 2 runs (80 atoms, 45 k-points, spin-polarised): 85 s (bands at 26 k-points) and 95 s (bands at 25 k-points) on 16 vCPUs (AMD EPYC).", "PBEsol+U DFPT permittivity and Born charges with their ground state (80 atoms, 3×3×3 k-mesh, further k-points of its own for the field's response, spin-polarised): 5.5 min on 16 vCPUs (AMD EPYC).", "Together these used 423 vCPU-hours."]}}